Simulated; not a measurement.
{"material": "amorphous SiO₂/largely crystalline HfO₂ with an oxide layer of 75% Zr and 25% Sc", "family": "dipole layers between amorphous silica and largely crystalline hafnia", "design": {"dopant": "Zr", "codopant": "Sc", "share": 25}, "added_cations_1e14_per_cm2": {"Sc": 1.81, "Zr": 5.44}, "method": "Learned potentials made this structure. NEP89 quenched the two films, and PET-MAD relaxed them, and then, with every mass set to 25 u, melted the middle of the stack at 5000 K, held it at 3200 K for 4.5 ps, cooled it to 1400 K in 9 ps and then to 100 K, and relaxed it. r²SCAN at 500 eV (PAW, Γ point, dipole correction) then relaxed it for up to 12 steps, towards 0.12 eV/Å. Atoms tagged 0 stayed where the potentials put them, and those tagged 2 moved as one body. The undoped stacks' and crystalline oxides' values were calculated beforehand in the DFT code, with the same PAW files. A threshold shift is the vacuum step of a blank, which is the same stack with a layer of HfO₂, less this stack's.", "check_against_measurements": "This method missed its check: for six elements, differences between mean shifts were 0.32 V off, where 0.25 was allowed and predicting no change gives 0.44. That supports a large change's direction, and not its size. The other quantities are unchecked. Measured with Sc alone, in other stacks: −0.05 V for a whole film of its oxide, with fixed charge taken out (Adachi et al., ECS Transactions 11(4), 157, 2007). No measured shift was compared for Zr.", "limits": "There is no silicon channel, gate metal or fixed charge, and the layer was put at the interface by hand. The potentials have no explicit long-range electrostatics. PET-MAD's energies favour large dipoles more than r²SCAN's do, so it probably exaggerates differences between layers. The slab's free faces can set its gap. The melt's height is fixed by an assumed volume for each oxide, which the added thickness mostly repeats.", "note": "This is one small glass. Its step scatters from glass to glass by 0.6 to 1.2 V, depending on the layer, so only the mean of many is a prediction. A state's shares are as the DFT code divides it among the atoms, and another division would give other shares.", "zero_of_the_shifts": "The blank only adds HfO₂ to HfO₂, which should shift nothing, yet its vacuum step lies 0.26 ± 0.05 V from that of the stack with no layer, for an unknown cause. So the zero of these shifts is unsure by about that much, and those from the blank were mostly more negative than the measured ones. This layer's mean shift is negative from the blank and positive from the stack with no layer, so the calculation doesn't show which way it moves a threshold.", "threshold_shift_of_all_cells_V": {"mean": -0.095, "standard_error": 0.066, "cells": 127, "mean_from_the_stack_with_no_layer": 0.167}, "r2SCAN": {"vacuum_step_hafnia_less_silica_eV": -1.018, "slab_gap_eV": 3.846, "highest_filled_state_shares": {"Si": 0.0, "O": 0.96, "Hf": 0.04, "Sc": 0.0, "Zr": 0.0}, "lowest_empty_state_shares": {"Si": 0.0, "O": 0.32, "Hf": 0.16, "Sc": 0.5, "Zr": 0.02}, "threshold_shift_V": -0.777, "largest_force_left_eV_per_angstrom": 0.094, "dopants": {"Sc": {"effective_coordination_number": 4.68, "oxygen_bond_angstrom": 2.064, "share_of_its_oxygens_on_Si": 0.0, "share_of_its_oxygens_on_Hf": 0.7}, "Zr": {"effective_coordination_number": 4.61, "oxygen_bond_angstrom": 2.036, "share_of_its_oxygens_on_Si": 0.25, "share_of_its_oxygens_on_Hf": 0.62}}, "Si_O_Si_bridges": 42, "oxygens_on_one_Si": 12, "O_O_bonds": 0}, "structure_from_the_learned_potentials": {"cell_angstrom": [10.5, 10.5, 29.0], "elements": "Si O O Si O O Si O O O O O O O O O O O Si Si O Si O O O O Si Si O O Si O O Si Si O Si O Si Si O O O O Si Si O O O O O O O Si Si O O O Si Si Si O O Si O O O Si O O O Si O O O O Hf O O O O Hf O O O O Hf O O O O O O Hf O Hf O O Hf O O O O Hf Hf Hf Hf Hf O Hf Hf Hf Hf O Hf Hf Hf O Hf O O O O Hf O Hf O O O O O O O O O O Hf O O Hf O Hf O O O O Sc Zr O Zr O O O O Zr O O Zr O O Zr Zr O O Sc O O", "tags": "00100110100011011001000010011011101100100111100001101101110010010111010111121121111211222212122221221222112121112122112211122111221212221122211211111111111111111111111", "positions_angstrom": [[9.808, 4.388, 6.026], [6.827, 3.411, 7.82], [5.399, 5.92, 12.296], [0.954, 9.727, 6.473], [6.502, 7.398, 5.477], [5.026, 6.937, 9.878], [2.946, 4.494, 9.255], [2.878, 5.903, 8.382], [8.696, 7.523, 9.808], [0.759, 0.532, 5.487], [5.803, 4.938, 6.029], [9.678, 7.114, 7.481], [1.955, 3.676, 14.258], [4.574, 10.428, 11.256], [9.866, 4.404, 7.64], [2.994, 8.325, 9.293], [4.391, 0.384, 17.062], [4.779, 7.23, 7.314], [6.358, 0.833, 6.461], [8.439, 0.537, 11.066], [8.28, 4.0, 5.631], [10.03, 7.358, 5.918], [0.396, 3.266, 5.533], [7.738, 0.859, 7.36], [6.654, 4.055, 10.193], [0.888, 8.255, 5.792], [6.811, 3.658, 6.223], [10.031, 6.955, 10.61], [2.041, 9.999, 11.339], [4.859, 0.7, 7.177], [10.494, 4.369, 9.111], [3.304, 7.646, 11.808], [9.385, 3.746, 10.14], [3.263, 0.778, 7.612], [5.798, 3.242, 9.07], [3.124, 4.835, 10.85], [3.914, 7.117, 8.657], [10.159, 9.804, 7.495], [5.855, 9.981, 12.119], [6.037, 6.415, 6.672], [4.265, 3.652, 8.638], [6.927, 5.227, 14.468], [5.536, 1.818, 9.804], [1.505, 3.732, 9.074], [4.896, 7.199, 11.457], [0.844, 1.93, 6.338], [7.196, 6.24, 7.831], [6.655, 10.052, 5.48], [10.175, 5.834, 5.351], [3.43, 2.278, 11.538], [0.23, 5.842, 9.692], [2.39, 1.992, 6.901], [0.755, 7.99, 10.842], [4.129, 1.27, 10.481], [7.415, 8.677, 5.874], [9.505, 10.385, 12.047], [7.777, 4.505, 12.318], [3.182, 0.922, 9.212], [9.21, 0.554, 8.007], [8.287, 7.394, 8.249], [1.119, 2.323, 14.683], [6.299, 2.237, 5.616], [8.869, 8.301, 5.23], [2.275, 8.543, 10.741], [10.222, 1.77, 7.538], [8.014, 2.054, 11.468], [7.123, 10.137, 11.161], [8.008, 3.578, 10.965], [7.6, 8.695, 7.517], [9.049, 0.506, 9.582], [2.43, 9.941, 7.141], [6.309, 4.769, 13.035], [8.948, 0.385, 17.394], [6.501, 9.985, 20.094], [8.111, 2.259, 19.015], [6.332, 8.943, 23.759], [9.028, 2.335, 17.006], [5.398, 5.898, 16.556], [2.834, 8.946, 23.761], [2.236, 9.326, 14.057], [0.522, 5.784, 17.663], [3.398, 7.731, 14.15], [7.724, 6.248, 18.967], [4.579, 6.54, 21.756], [2.849, 4.696, 20.051], [1.612, 10.428, 17.792], [4.577, 2.542, 23.333], [9.83, 6.504, 23.718], [1.081, 9.265, 21.947], [2.831, 3.691, 23.77], [2.703, 2.393, 19.002], [6.328, 1.25, 23.703], [5.294, 1.586, 19.273], [2.831, 10.38, 22.227], [1.073, 1.294, 21.748], [6.333, 10.381, 22.23], [4.577, 1.29, 21.747], [3.041, 5.763, 13.966], [9.832, 10.384, 22.233], [9.832, 8.948, 23.765], [9.91, 4.817, 19.978], [4.582, 9.263, 21.942], [8.081, 1.294, 21.751], [4.582, 7.796, 23.337], [1.26, 0.929, 19.417], [8.266, 0.266, 19.287], [1.078, 2.542, 23.338], [3.359, 2.293, 16.974], [6.326, 3.691, 23.76], [1.227, 4.29, 18.879], [8.039, 4.24, 19.453], [1.648, 5.45, 15.595], [8.084, 7.797, 23.338], [6.199, 4.457, 20.177], [6.329, 5.131, 22.236], [2.83, 5.132, 22.243], [4.498, 3.322, 19.828], [0.211, 2.549, 18.463], [1.082, 7.798, 23.342], [9.829, 1.252, 23.708], [4.879, 8.352, 15.184], [2.942, 10.367, 20.07], [4.771, 2.621, 15.58], [9.831, 5.134, 22.244], [8.084, 6.542, 21.755], [3.331, 3.94, 12.628], [10.015, 0.118, 20.115], [8.573, 8.163, 14.062], [8.082, 4.016, 21.95], [8.085, 9.265, 21.945], [7.982, 4.174, 17.358], [2.831, 6.503, 23.714], [2.231, 7.437, 15.812], [2.827, 1.249, 23.698], [1.08, 4.018, 21.955], [6.334, 6.501, 23.708], [6.03, 7.747, 16.683], [5.674, 8.361, 12.263], [4.576, 4.014, 21.945], [8.079, 2.545, 23.337], [9.828, 3.693, 23.77], [4.674, 10.276, 19.042], [7.271, 2.093, 15.904], [1.077, 6.545, 21.76], [5.225, 3.603, 13.132], [8.025, 7.265, 16.459], [8.791, 9.227, 15.738], [6.115, 4.103, 16.349], [5.472, 8.339, 18.509], [8.801, 6.306, 13.861], [10.284, 2.699, 15.503], [10.429, 10.149, 14.879], [9.572, 6.44, 12.042], [10.341, 8.438, 16.85], [9.358, 7.005, 17.925], [2.098, 1.386, 15.608], [8.572, 8.621, 19.031], [1.384, 9.47, 16.066], [6.868, 9.712, 16.249], [0.919, 1.699, 13.209], [0.754, 10.311, 12.879], [5.839, 0.732, 15.48], [5.904, 0.214, 13.554], [4.81, 3.673, 17.868], [7.073, 7.837, 19.978], [2.198, 4.028, 16.964], [10.358, 5.727, 14.887]]}, "structure_after_r2SCAN": {"cell_angstrom": [10.5, 10.5, 29.0], "elements": "Si O O Si O O Si O O O O O O O O O O O Si Si O Si O O O O Si Si O O Si O O Si Si O Si O Si Si O O O O Si Si O O O O O O O Si Si O O O Si Si Si O O Si O O O Si O O O Si O O O O Hf O O O O Hf O O O O Hf O O O O O O Hf O Hf O O Hf O O O O Hf Hf Hf Hf Hf O Hf Hf Hf Hf O Hf Hf Hf O Hf O O O O Hf O Hf O O O O O O O O O O Hf O O Hf O Hf O O O O Sc Zr O Zr O O O O Zr O O Zr O O Zr Zr O O Sc O O", "tags": "00100110100011011001000010011011101100100111100001101101110010010111010111121121111211222212122221221222112121112122112211122111221212221122211211111111111111111111111", "positions_angstrom": [[9.808, 4.388, 6.026], [6.827, 3.411, 7.82], [5.458, 5.827, 12.242], [0.954, 9.727, 6.473], [6.502, 7.398, 5.477], [5.052, 6.858, 9.824], [2.951, 4.489, 9.246], [2.878, 5.903, 8.382], [8.719, 7.492, 9.811], [0.759, 0.532, 5.487], [5.803, 4.938, 6.029], [9.678, 7.114, 7.481], [2.111, 3.549, 14.169], [4.64, 10.348, 11.19], [9.866, 4.404, 7.64], [3.019, 8.326, 9.286], [4.629, 0.11, 16.955], [4.779, 7.23, 7.314], [6.358, 0.833, 6.461], [8.479, 0.481, 11.047], [8.28, 4.0, 5.631], [10.03, 7.358, 5.918], [0.396, 3.266, 5.533], [7.738, 0.859, 7.36], [6.664, 3.985, 10.2], [0.888, 8.255, 5.792], [6.811, 3.658, 6.223], [10.053, 6.91, 10.617], [2.102, 9.942, 11.336], [4.859, 0.7, 7.177], [10.51, 4.331, 9.1], [3.365, 7.562, 11.76], [9.408, 3.655, 10.095], [3.263, 0.778, 7.612], [5.794, 3.217, 9.058], [3.164, 4.808, 10.831], [3.914, 7.117, 8.657], [10.159, 9.804, 7.495], [5.938, 9.871, 12.007], [6.037, 6.415, 6.672], [4.265, 3.652, 8.638], [7.065, 5.193, 14.405], [5.562, 1.763, 9.732], [1.523, 3.711, 9.054], [4.947, 7.101, 11.397], [0.844, 1.93, 6.338], [7.196, 6.24, 7.831], [6.655, 10.052, 5.48], [10.175, 5.834, 5.351], [3.546, 2.224, 11.522], [0.235, 5.803, 9.682], [2.39, 1.992, 6.901], [0.792, 7.938, 10.853], [4.181, 1.206, 10.45], [7.415, 8.677, 5.874], [9.525, 10.327, 12.04], [7.866, 4.439, 12.264], [3.183, 0.903, 9.209], [9.21, 0.554, 8.007], [8.287, 7.394, 8.249], [1.292, 2.189, 14.581], [6.299, 2.237, 5.616], [8.869, 8.301, 5.23], [2.316, 8.489, 10.745], [10.222, 1.77, 7.538], [8.027, 1.983, 11.467], [7.18, 10.051, 11.021], [8.04, 3.498, 10.932], [7.6, 8.695, 7.517], [9.114, 0.508, 9.578], [2.43, 9.941, 7.141], [6.423, 4.72, 12.992], [9.182, 0.121, 17.296], [6.834, 9.619, 19.965], [8.479, 1.978, 18.931], [6.703, 8.471, 23.615], [9.266, 2.066, 16.907], [5.613, 5.601, 16.523], [3.205, 8.474, 23.617], [2.357, 9.164, 13.977], [0.828, 5.527, 17.585], [3.542, 7.58, 14.082], [8.101, 5.939, 18.799], [4.95, 6.068, 21.613], [3.211, 4.341, 19.927], [1.948, 10.255, 17.646], [4.948, 2.07, 23.189], [10.201, 6.032, 23.574], [1.452, 8.793, 21.804], [3.201, 3.219, 23.627], [3.033, 2.077, 18.907], [6.699, 0.778, 23.56], [5.681, 1.243, 19.142], [3.202, 9.908, 22.084], [1.444, 0.822, 21.604], [6.704, 9.909, 22.087], [4.947, 0.818, 21.603], [3.19, 5.636, 13.891], [10.203, 9.912, 22.09], [10.203, 8.476, 23.622], [10.273, 4.433, 19.882], [4.952, 8.791, 21.798], [8.452, 0.822, 21.608], [4.953, 7.324, 23.194], [1.581, 0.625, 19.341], [8.579, -0.027, 19.213], [1.449, 2.07, 23.194], [3.564, 1.991, 16.856], [6.696, 3.219, 23.617], [1.563, 3.976, 18.778], [8.389, 3.946, 19.339], [1.846, 5.272, 15.57], [8.454, 7.325, 23.194], [6.548, 4.125, 20.029], [6.7, 4.659, 22.093], [3.2, 4.66, 22.099], [4.851, 2.975, 19.68], [0.554, 2.238, 18.347], [1.452, 7.326, 23.199], [10.2, 0.78, 23.564], [5.104, 8.073, 15.062], [3.269, 10.0, 19.917], [4.988, 2.333, 15.472], [10.202, 4.662, 22.1], [8.455, 6.07, 21.612], [3.472, 3.894, 12.594], [10.355, -0.282, 19.963], [8.863, 8.133, 13.951], [8.452, 3.544, 21.807], [8.456, 8.793, 21.802], [8.228, 3.878, 17.242], [3.202, 6.031, 23.57], [2.45, 7.271, 15.764], [3.198, 0.777, 23.555], [1.451, 3.546, 21.812], [6.705, 6.029, 23.564], [6.272, 7.444, 16.53], [5.767, 8.256, 12.151], [4.947, 3.542, 21.802], [8.45, 2.073, 23.194], [10.199, 3.221, 23.626], [4.998, 9.953, 18.907], [7.528, 1.821, 15.789], [1.448, 6.073, 21.616], [5.363, 3.541, 13.146], [8.269, 6.981, 16.213], [9.002, 9.084, 15.698], [6.344, 3.816, 16.238], [5.78, 8.011, 18.376], [8.953, 6.251, 13.911], [10.508, 2.606, 15.453], [10.597, 10.084, 14.873], [9.642, 6.342, 12.039], [10.578, 8.225, 16.709], [9.639, 6.724, 17.685], [2.29, 1.226, 15.449], [8.845, 8.322, 18.819], [1.596, 9.303, 15.966], [7.065, 9.446, 16.18], [0.987, 1.572, 13.128], [0.779, 10.177, 12.863], [6.066, 0.489, 15.392], [6.063, 0.049, 13.453], [5.105, 3.331, 17.742], [7.385, 7.497, 19.798], [2.5, 3.794, 16.866], [10.556, 5.651, 14.893]]}, "run_times": ["melt and quench of 2 cells with the learned potential PET-MAD, 64 runs (167 atoms): 2,352 to 5,204 s each on 4 vCPUs (AMD EPYC, Intel Xeon).", "r²SCAN relaxation, 128 runs (167 atoms): 99 to 1,208 s each on 16 vCPUs (AMD EPYC, Intel Xeon).", "HSE06 single point, 4 runs (167 atoms): 460 to 646 s each on 16 vCPUs (AMD EPYC)."]}